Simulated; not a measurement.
{"formula": "BiCuZrS4", "space_group": "Imma", "property": "relaxed structure and formation energy", "method": {"name": "r²SCAN", "program": "dft", "known_error": "On compounds other than oxides and halides in our tests, it missed measured formation enthalpies by 0.06 eV per atom and volumes by 1.6% on average. Its competing phases and elements may have used one too. Put on one zero, their energies agreed within 0.13 meV per atom in nine of ten, but about one magnetic run in fifty ended in another state."}, "notes": ["A learned potential took the relaxation's first steps, and DFT finished it. No distortion of lower symmetry was looked for, except any that an order of spins or orbitals brings, so the crystal may be unstable against one.", "The values with spin–orbit coupling rest on a further run, with no atom moved. All the others leave it out. In our tests on four compounds of Pb, formation energies lay 0.12 eV per atom below measured enthalpies on average without the coupling, and 0.03 below with it.", "The hull is built from a list of measured and predicted phases of these elements, in the same method. Most of those were relaxed by a learned potential and then loosely by DFT, which in a few left the potential's cell as it was.", "In our tests the cohesive energies of 22 transition metals missed by 0.4 eV per atom on average, and a compound carries its elements' errors in proportion.", "Without spin–orbit coupling, which lowers free atoms of Tl, Pb, Bi and Po, the cohesive energy is too high.", "A label such as S1 counts that element's sites, in the structure's order.", "Our list of phases has no other structure of this formula, so none was compared.", "r²SCAN puts Cu's and Ag's filled d levels too high, so such a compound's gap is typically 0.6 to 1.1 eV too narrow, and can close."], "caution": "Some of these results are doubtful; see the notes after them.", "structure": {"cell": {"a": 7.525, "b": 7.606, "c": 10.916}, "sites": [["Bi", "4a", 0, 0, 0], ["Cu", "4e", 0, 0.25, 0.6227], ["Zr", "4c", 0.25, 0.25, 0.25], ["S", "8h", 0, 0.0115, 0.2551], ["S", "8i", 0.2327, 0.25, 0.4845]], "relaxed_in": "r²SCAN", "before_relaxation": {"source": "a calculated one from the Alexandria database", "space_group": "Imma", "cell": {"a": 7.544, "b": 7.666, "c": 10.964}, "sites": [["Bi", "4a", 0, 0, 0], ["Cu", "4e", 0, 0.25, 0.6239], ["Zr", "4c", 0.25, 0.25, 0.25], ["S", "8h", 0, 0.0119, 0.2553], ["S", "8i", 0.2327, 0.25, 0.4845]]}}, "values": {"formation_energy_eV_per_atom": -0.966, "energy_above_hull_meV_per_atom": 17, "cohesive_energy_eV_per_atom": 4.35, "band_gap_eV": 0.43, "gap_is_direct": false, "least_direct_gap_eV": 0.62, "density_g_per_cm3": 5.23, "volume_Å3_per_atom": 22.32, "magnetic_order": "none", "formation_energy_with_spin_orbit_eV_per_atom": -0.916, "band_gap_with_spin_orbit_eV": 0.38, "least_direct_gap_with_spin_orbit_eV": 0.57, "dimensions_of_bonding": 3, "is_polar": false, "nearest_neighbours_Å": {"Cu–S": 2.31, "Zr–S": 2.56, "Bi–S": 2.77}, "neighbours": {"Bi": "6 S (4 at 2.77 and 2 at 2.79 Å) [BiS₆ octahedron, angles 85 to 95°]", "Cu": "4 S (2 at 2.31 and 2 at 2.40 Å) [CuS₄ tetrahedron, angles 99 to 112°]", "Zr": "6 S (2 at 2.56 and 4 at 2.61 Å) [ZrS₆ octahedron, angles 87 to 93°]", "S1": "1 Cu at 2.40 Å, 2 Zr at 2.61 Å and 1 Bi at 2.79 Å", "S2": "1 Cu at 2.31 Å, 1 Zr at 2.56 Å and 2 Bi at 2.77 Å"}, "shortest_distances_of_other_pairs_Å": {"Zr–Zr": 3.76, "Bi–Bi": 3.8, "Bi–Zr": 3.82}, "lowest_mixture_of_other_formulas": [{"formula": "Cu4Zr7S16", "space_group": "R3m", "share_of_atoms": 0.386, "formation_energy_eV_per_atom": -1.464, "structure_is_by_analogy": true}, {"formula": "Bi2S3", "space_group": "Pnma", "share_of_atoms": 0.357, "formation_energy_eV_per_atom": -0.427, "structure_is_from": "the Materials Project"}, {"formula": "Cu2ZrS3", "space_group": "C2/m", "share_of_atoms": 0.257, "formation_energy_eV_per_atom": -1.032, "structure_is_by_analogy": true}], "energy_above_that_mixture_meV_per_atom": 17}, "notes_on_the_results": {"notes": ["With a gap as narrow as this crystal's, r²SCAN can put the wrong valley lowest, as it does in Ge.", "Through its 6 S, Bi shares edges with 2 Bi and 4 Zr, and corners with 6 Cu. Through its 4 S, Cu shares corners with 6 Bi and 6 Zr. Through its 6 S, Zr shares edges with 4 Bi and 2 Zr, and corners with 6 Cu.", "The formation energy is relative to rhombohedral Bi, fcc Cu, ω-Zr (lower in r²SCAN than its usual form) and orthorhombic S₈.", "No moments survive from a start with parallel spins.", "The band gap is indirect, from the zone-boundary point k = (0, 0, 1) to Γ. The least direct gap lies at the zone-boundary point k = (0, 0, 1). Here k is in the reciprocal axes of the conventional cell.", "Spin–orbit coupling changes the gap by at most a third, and on average narrows the direct gaps by under a third of the least one, so the bands are taken not to be inverted by it."]}, "run_times": {"relaxation_and_ground_state": ["The learned potential PET-MAD, first guess at the structure, which DFT may not use (14 atoms): 8 s on 4 vCPUs (AMD EPYC).", "r²SCAN single point, 4 runs (14 atoms): from 11 s (48 k-points) to 19 s (128 k-points) on 4 vCPUs (AMD EPYC), summing to 59 s.", "r²SCAN relaxation (14 atoms, 72 k-points, 6 steps): 9 s on 16 vCPUs (AMD EPYC).", "r²SCAN single point with band energies (14 atoms, 72 k-points, bands at 93 k-points): 13 s on 16 vCPUs (AMD EPYC).", "r²SCAN single point with band energies, 2 runs (14 atoms, 72 k-points): 10 s (bands at 8 k-points) and 14 s (bands at 23 k-points) on 4 vCPUs (AMD EPYC).", "r²SCAN+SOC single point with band energies, 2 runs (14 atoms, 48 k-points): 13 s (bands at 9 k-points) and 18 s (with a search for the band edges over many further k-points) on 16 vCPUs (AMD EPYC).", "Together these used 20 vCPU-minutes."]}}